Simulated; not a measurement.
{"formula": "CaPd6Zn5", "space_group": "Cmmm", "property": "orbital make-up of the electronic states", "method": {"name": "r²SCAN, with Löwdin's projections of the states", "program": "our DFT code", "known_error": "In our tests on 61 crystals, our DFT code and VASP agreed within 0.05 eV on a centre and 1 point on a share nine times in ten, but another choice of orbitals often changes a share by 10 to 60% of itself, and typically moves a centre by 0.1 eV, or by 0.3 for an early metal's d and 0.7 for a metal's p."}, "notes": ["Our DFT code projects the states on free atoms' orbitals, made orthogonal by Löwdin's method, and our own script averages over energy, so counts and shares are approximate.", "A shell's centre is the mean energy of the middle 80% of its filled states, over all its element's atoms, and its marks are the means around their 10% and 90% points. Its count includes its share of the bonds, so a formally empty shell has one too.", "In our tests against measurement (in arXiv:1505.05245 and arXiv:2007.11150), r²SCAN put the d states of Zn and Cd 1.6 to 3.2 eV too high.", "Energies are from the Fermi level, and states are counted down to −12 eV, or −17 for Zn 3d. A shell may have gaps between its marks, so its centre is a mean and needn't be a level. Weight in a distant band can pull a mark far out, and the centre too.", "Densities of states are of both spins, and are converged to about 5%, except beside narrow peaks and in dips. Those at the Fermi level are averaged over about 0.1 eV, so beside a steep edge they take in its tail.", "The empty d shell of Ca is projected on for the shares, and not for the counts.", "The d shell of Ca is wide enough to take in part of the neighbours' states, so its weight at the Fermi level can be too high."], "caution": "Some of these results are doubtful; see the notes after them.", "values": {"filled_shells": {"Pd 4d": {"electrons_per_atom": 9.6, "centre_eV": -3.24, "lower_mark_eV": -5.1, "upper_mark_eV": -2.0}, "Zn 3d": {"electrons_per_atom": 10.0, "centre_eV": -7.47, "lower_mark_eV": -7.8, "upper_mark_eV": -6.8}}, "states_at_the_fermi_level_per_eV_per_atom": 0.23, "mean_states_per_eV_per_atom_in_ranges_from_the_fermi_level": {"−1.5 to 0 eV": 0.27, "−0.3 to 0 eV": 0.22, "0 to 0.3 eV": 0.26, "0 to 1.5 eV": 0.33}, "shares_at_the_fermi_level_percent": {"Pd 4d": 22, "Ca 3d": 8, "Zn 3d": 1, "the rest": 69}, "states_at_the_fermi_level_per_eV_per_atom_of_its_element": {"Ca 3d": 0.22, "Pd 4d": 0.1, "Zn 3d": 0.006}}, "structure": {"cell": {"a": 4.126, "b": 12.489, "c": 6.97}, "sites": [["Ca", "2a", 0, 0, 0], ["Pd", "4l", 0, 0.5, 0.2729], ["Pd", "8n", 0, 0.1713, 0.2659], ["Zn", "2d", 0, 0, 0.5], ["Zn", "4i", 0, 0.3238, 0], ["Zn", "4j", 0, 0.3351, 0.5]], "relaxed_in": "r²SCAN", "starting_structure": "a calculated one from the Alexandria database"}, "ground_state": {"method": "r²SCAN", "program": "our DFT code", "energy_above_hull_meV_per_atom": 60, "magnetic_order": "none"}, "notes_on_the_results": {"notes": ["Within 1.5 eV of the Fermi level the density of states, per eV and atom and averaged over about 0.1 eV, is highest (0.43) at +0.60 eV. Within 1.5 eV of the Fermi level it is lowest (0.21) at −0.30 eV.", "The rest of the states lies in shells that aren't named, such as most elements' outer s, or in no orbital, as between the atoms. At the Fermi level it is so large that the named shells are a poor description. Most metals' empty p shells aren't projected on, so their neighbours' counts and shares take in part of that weight."]}, "run_times": {"this_property": ["Our DFT code, r²SCAN single point with density of states, 2 runs (12 atoms, 405 k-points, 2,890-point k-mesh for the density of states): 46 to 50 s each on 16 vCPUs (AMD EPYC).", "Of these, the runs added for the analysis of the shells (methods run: r²SCAN) used 13 vCPU-minutes.", "Of these, the runs added for the analysis of the Fermi level (methods run: r²SCAN) used 12 vCPU-minutes.", "A calculation may also rest on runs that weren't added for it."]}}